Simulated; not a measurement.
{"formula": "Rb3PO4", "space_group": "Pnma", "property": "phonon spectrum", "method": {"name": "harmonic phonons by finite displacements in r²SCAN", "program": "The DFT code for the forces and phonopy 4.13 for the interpolation, with our own scripts for the force constants and sums", "known_error": "In our tests of r²SCAN on insulators without moments, the highest optical frequency at Γ, without any longitudinal shift, was typically 1.3% from the measured one (91 crystals) and the entropy at 298 K 1.2% (62), with nine in ten within about 6 and 4%, but one soft polar mode was 30% too low."}, "notes": ["The force constants are from frozen waves at 8 distinct wavevectors, on a superlattice that is at least 12 Å across.", "The LO–TO splitting is from Born charges and ε∞ found by perturbation theory with r²SCAN.", "The optical frequencies at Γ are without the shift of the longitudinal modes.", "The sums over the modes are given whether or not the crystal survives to each temperature, and leave out anharmonicity and thermal expansion.", "An instability between the calculated wavevectors could be missed, as could a weak one to a uniform strain.", "The Debye temperature is that of a Debye spectrum with the same mean frequency, and can lie far from the usual one, which rests on the sound waves.", "The dispersion's lines are in the reciprocal axes of the conventional cell, and run from Γ up to the wave that doubles the primitive cell. A point with * is interpolated, which is least sure for the lowest branches, and can make a real mode imaginary. At ζ = 0 the longitudinal modes have their shift for that direction. Only the lowest and the highest modes are listed, and … stands for the rest.", "Wavevectors q are in the reciprocal axes of the conventional cell.", "The remaining notes are on the crystal's structure and ground state.", "The gap in r²SCAN is typically 20 to 30% too narrow, by our tests."], "structure": {"cell": {"a": 11.674, "b": 8.439, "c": 6.188}, "sites": [["Rb", "4c", 0.0716, 0.25, 0.1369], ["Rb", "8d", 0.1438, 0.0076, 0.6913], ["P", "4c", 0.3856, 0.25, 0.7805], ["O", "4c", 0.2722, 0.25, 0.9119], ["O", "4c", 0.4875, 0.25, 0.9427], ["O", "8d", 0.1084, 0.5988, 0.1385]], "relaxed_in": "r²SCAN", "starting_structure": "a calculated one from the Materials Project"}, "values": {"has_imaginary_modes": false, "highest_frequency_cm-1": 1053, "optical_frequencies_at_gamma_cm-1": [44, 53, 54, 54, 56, 57, 67, 67, 68, 68, 68, 69, 75, 75, 79, 81, 81, 86, 87, 88, 90, 92, 93, 94, 94, 97, 97, 98, 98, 99, 100, 103, 104, 106, 108, 115, 121, 130, 138, 140, 142, 142, 142, 146, 148, 151, 152, 155, 156, 156, 157, 159, 160, 171, 177, 177, 182, 396, 399, 400, 401, 403, 409, 411, 413, 547, 547, 548, 550, 551, 552, 552, 553, 555, 557, 562, 563, 907, 907, 907, 908, 978, 979, 989, 992, 995, 998, 1002, 1005, 1012, 1016, 1029, 1031], "highest_longitudinal_frequency_at_gamma_cm-1": 1053, "frequencies_at_zone_boundary_cm-1": {"q = (1/2, 0, 0)": [31, 31, 33, 33, 48, 48, 54, 54, 62, 62, 64, 64, 69, 69, 71, 71, 75, 75, 83, 83, 85, 85, 86, 86, 92, 92, 95, 95, 97, 97, 100, 100, 100, 100, 104, 104, 111, 111, 124, 124, 135, 135, 140, 140, 143, 143, 147, 147, 149, 149, 154, 154, 161, 161, 162, 162, 171, 171, 205, 205, 396, 396, 405, 405, 407, 407, 408, 408, 547, 547, 550, 550, 552, 552, 555, 555, 559, 559, 561, 561, 907, 907, 907, 907, 985, 985, 991, 991, 1000, 1000, 1006, 1006, 1023, 1023, 1036, 1036], "q = (0, 0, 1/2)": [34, 34, 46, 46, 47, 47, 53, 53, 59, 59, 68, 68, 69, 69, 74, 74, 80, 80, 81, 81, 83, 83, 86, 86, 91, 91, 92, 92, 94, 94, 101, 101, 102, 102, 104, 104, 116, 116, 119, 119, 129, 129, 142, 142, 147, 147, 148, 148, 151, 151, 158, 158, 160, 160, 164, 164, 171, 171, 178, 178, 394, 394, 401, 401, 402, 402, 410, 410, 549, 549, 551, 551, 553, 553, 558, 558, 560, 560, 562, 562, 908, 908, 908, 908, 985, 985, 988, 988, 999, 999, 1009, 1009, 1014, 1014, 1034, 1034], "q = (1/2, 0, 1/2)": [34, 34, 44, 44, 54, 54, 54, 54, 60, 60, 61, 61, 66, 66, 69, 69, 81, 81, 82, 82, 82, 82, 90, 90, 94, 94, 95, 95, 96, 96, 103, 103, 103, 103, 104, 104, 110, 110, 116, 116, 132, 132, 141, 141, 147, 147, 148, 148, 156, 156, 156, 156, 159, 159, 164, 164, 169, 169, 179, 179, 397, 397, 398, 398, 405, 405, 406, 406, 549, 549, 552, 552, 552, 552, 559, 559, 559, 559, 561, 561, 908, 908, 908, 908, 985, 985, 989, 989, 999, 999, 1008, 1008, 1014, 1014, 1034, 1034], "q = (0, 1/2, 0)": [42, 42, 44, 44, 48, 48, 61, 61, 63, 63, 64, 64, 66, 66, 70, 70, 76, 76, 82, 82, 84, 84, 89, 89, 92, 92, 96, 96, 98, 98, 100, 100, 101, 101, 105, 105, 112, 112, 121, 121, 134, 134, 135, 135, 144, 144, 150, 150, 154, 154, 155, 155, 157, 157, 163, 163, 177, 177, 198, 198, 398, 398, 401, 401, 404, 404, 415, 415, 548, 548, 549, 549, 552, 552, 553, 553, 559, 559, 562, 562, 907, 907, 907, 907, 978, 978, 990, 990, 993, 993, 996, 996, 1038, 1038, 1045, 1045], "q = (1/2, 1/2, 0)": [43, 43, 43, 43, 50, 50, 50, 50, 61, 61, 61, 61, 74, 74, 74, 74, 82, 82, 82, 82, 87, 87, 87, 87, 94, 94, 94, 94, 97, 97, 97, 97, 105, 105, 105, 105, 113, 113, 113, 113, 132, 132, 132, 132, 148, 148, 148, 148, 154, 154, 154, 154, 160, 160, 160, 160, 189, 189, 189, 189, 400, 400, 400, 400, 410, 410, 410, 410, 548, 548, 548, 548, 553, 553, 553, 553, 560, 560, 560, 560, 907, 907, 907, 907, 985, 985, 985, 985, 995, 995, 995, 995, 1040, 1040, 1040, 1040], "q = (0, 1/2, 1/2)": [46, 46, 49, 49, 52, 52, 58, 58, 59, 59, 64, 64, 67, 67, 68, 68, 72, 72, 74, 74, 81, 81, 86, 86, 96, 96, 98, 98, 102, 102, 103, 103, 111, 111, 112, 112, 118, 118, 119, 119, 131, 131, 138, 138, 144, 144, 148, 148, 150, 150, 159, 159, 160, 160, 165, 165, 166, 166, 178, 178, 394, 394, 400, 400, 401, 401, 410, 410, 548, 548, 550, 550, 555, 555, 558, 558, 558, 558, 563, 563, 908, 908, 908, 908, 983, 983, 992, 992, 994, 994, 1003, 1003, 1016, 1016, 1041, 1041], "q = (1/2, 1/2, 1/2)": [52, 52, 52, 52, 53, 53, 53, 53, 59, 59, 59, 59, 64, 64, 64, 64, 77, 77, 77, 77, 83, 83, 83, 83, 96, 96, 96, 96, 100, 100, 100, 100, 113, 113, 113, 113, 121, 121, 121, 121, 134, 134, 134, 134, 149, 149, 149, 149, 155, 155, 155, 155, 163, 163, 163, 163, 169, 169, 169, 169, 396, 396, 396, 396, 406, 406, 406, 406, 549, 549, 549, 549, 557, 557, 557, 557, 560, 560, 560, 560, 908, 908, 908, 908, 988, 988, 988, 988, 997, 997, 997, 997, 1031, 1031, 1031, 1031]}, "dispersion_cm-1": {"(ζ, 0, 0)": {"ζ = 0": [0, 0, 0, 44, 53, 54, 55, 56, 57, 67, 67, 68, 68, 68, 69, 75, 75, "…", 1012, 1016, 1029, 1031, 1039], "ζ = 1/4*": [15, 17, 28, 43, 45, 50, 51, 57, 61, 65, 66, 68, 69, 69, 71, "…", 1012, 1016, 1029, 1032, 1038], "ζ = 1/2": [31, 31, 33, 33, 48, 48, 53, 53, 62, 62, 64, 64, 69, 69, 71, 71, 75, 75, 83, 83, 85, 85, 86, 86, 92, 92, 95, 95, 97, 97, "…", 991, 991, 1000, 1000, 1006, 1006, 1023, 1023, 1036, 1036]}, "(0, ζ, 0)": {"ζ = 0": [0, 0, 0, 44, 53, 54, 54, 56, 57, 67, 67, 68, 68, 68, 69, 75, 75, "…", 1012, 1016, 1029, 1031, 1053], "ζ = 1/4*": [23, 23, 37, 46, 51, 54, 55, 56, 58, 63, 64, 67, 70, 70, 71, 72, "…", 1000, 1030, 1035, 1036, 1051], "ζ = 1/2": [42, 42, 44, 44, 48, 48, 61, 61, 63, 63, 64, 64, 66, 66, 70, 70, 76, 76, 82, 82, 84, 84, 89, 89, 92, 92, 96, 96, 98, 98, "…", 990, 990, 993, 993, 996, 996, 1038, 1038, 1045, 1045]}, "(0, 0, ζ)": {"ζ = 0": [0, 0, 0, 44, 53, 54, 54, 56, 57, 67, 67, 68, 68, 68, 69, 75, 75, "…", 1012, 1014, 1029, 1031, 1045], "ζ = 1/4*": [28, 31, 41, 45, 49, 50, 50, 52, 58, 61, 62, 64, 64, 70, 70, "…", 1012, 1013, 1024, 1031, 1041], "ζ = 1/2": [34, 34, 46, 46, 47, 47, 53, 53, 59, 59, 68, 68, 69, 69, 74, 74, 80, 80, 81, 81, 83, 83, 86, 86, 91, 91, 92, 92, 93, 93, "…", 988, 988, 999, 999, 1009, 1009, 1014, 1014, 1034, 1034]}}, "density_of_states": {"bin_width_cm-1": 100, "percent_of_modes": [32, 30, 0, 3, 5, 12, 0, 0, 0, 11, 6]}, "mean_frequency_cm-1": 332, "mean_frequency_by_element_cm-1": {"Rb": 88, "P": 620, "O": 444}, "debye_temperature_of_the_mean_frequency_K": 638, "widest_gap_cm-1": 340, "branch_groups": [{"branches": 60, "range_cm-1": [0, 215], "kinetic_energy_percent": {"Rb": 60, "O": 34}}, {"branches": 8, "range_cm-1": [394, 415], "kinetic_energy_percent": {"O": 100}}, {"branches": 12, "range_cm-1": [547, 567], "kinetic_energy_percent": {"O": 78, "P": 22}}, {"branches": 4, "range_cm-1": [907, 909], "kinetic_energy_percent": {"O": 100}}, {"branches": 12, "range_cm-1": [978, 1053], "kinetic_energy_percent": {"O": 55, "P": 45}}], "zero_point_energy_meV_per_atom": 61.8, "vibrational_free_energy_meV_per_atom": {"50 K": 61, "100 K": 57, "200 K": 38, "298 K": 12, "600 K": -107, "1000 K": -318}, "vibrational_entropy_J_per_K_mol_atoms": {"50 K": 4.7, "100 K": 12.1, "200 K": 22.5, "298 K": 29.7, "600 K": 44.6, "1000 K": 56.6}, "isochoric_heat_capacity_J_per_K_mol_atoms": {"50 K": 8.0, "100 K": 13.0, "200 K": 17.0, "298 K": 19.4, "600 K": 22.8, "1000 K": 24.1}, "isochoric_specific_heat_at_298_K_J_per_g_K": 0.441, "mean_on_site_force_constant_N_per_m": {"Rb": 45, "P": 968, "O": 285}, "rms_displacement_along_one_axis_at_298_K_Å": {"Rb": 0.135, "P": 0.099, "O": 0.143}, "rms_displacement_along_one_axis_at_0_K_Å": {"Rb": 0.051, "P": 0.045, "O": 0.07}, "rms_displacement_by_axis_at_298_K_Å": {"Rb": {"a": 0.133, "b": 0.133, "c": 0.138}, "P": {"a": 0.1, "b": 0.097, "c": 0.1}, "O": {"a": 0.135, "b": 0.143, "c": 0.15}}}, "ground_state": {"method": "r²SCAN", "program": "dft", "energy_above_hull_meV_per_atom": 0, "magnetic_order": "none"}, "notes_on_the_results": {"notes": ["The zone's boundary is listed only where a wave doubles the cell. The softest mode there has 75% of its kinetic energy on Rb and 17% on O, and moves the atoms mostly along c."]}, "run_times": {"this_property": ["r²SCAN single point (32 atoms, 32 k-points): 53 s on 4 vCPUs (AMD EPYC).", "r²SCAN single point, 118 runs: from 11 s (32 atoms, 32 k-points) to 61 s (64 atoms, 16 k-points) on 16 vCPUs, summing to 64 min.", "r²SCAN DFPT permittivity and Born charges with their ground state (32 atoms, 16 k-points, further k-points of its own for the field's response): 28 s on 16 vCPUs (AMD EPYC).", "phonopy, phonon spectrum and thermal properties from given force constants (32 atoms): 7 s on 4 vCPUs (AMD EPYC).", "phonopy, phonon density of states from given force constants (32 atoms): 4 s on 4 vCPUs (AMD EPYC).", "phonopy, phonon dispersion from given force constants (32 atoms): 3 s on 4 vCPUs (AMD EPYC).", "Together these used 17 vCPU-hours."]}}